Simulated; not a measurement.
{"formula": "Mn3PtS8", "space_group": "R-3m", "property": "band gap and magnetic moments under pressure", "method": {"name": "r²SCAN+rVV10, from cells of slightly less and more volume with the shape and atoms relaxed, at 0 K", "program": "dft", "known_error": "In our tests of r²SCAN on nine mostly stiff crystals without moments, the gap's dE/d ln V was on average 1.0 eV from the measured one and its dE/dP 7 meV per GPa, though a soft crystal's error per GPa can be many times that, and those tests say nothing of a magnet's slopes."}, "notes": ["Its molecules, chains or layers are only weakly bound to one another, so the modulus, and any slope per GPa, is rough.", "The slopes leave out spin–orbit coupling, which can change them.", "The remaining notes are on the crystal's structure and ground state.", "A non-collinear magnetic order, of which none was calculated, may be lower.", "Without a U, the gap in r²SCAN+rVV10 of a compound with moments on an open d shell can be several times too narrow.", "r²SCAN+rVV10 can choose the wrong magnetic order, or give one to a crystal that really has none."], "caution": "Some of these results are doubtful; see the notes after them.", "structure": {"cell": {"a": 6.764, "c": 17.201}, "sites": [["Mn", "9d", 0.5, 0, 0.5], ["Pt", "3b", 0, 0, 0.5], ["S", "6c", 0, 0, 0.2426], ["S", "18h", 0.1641, 0.8359, 0.0902]], "relaxed_in": "r²SCAN+rVV10", "starting_structure": "a calculated one from the Alexandria database"}, "values": {"gap_slope_with_pressure_meV_per_GPa": null, "gap_slope_with_log_volume_eV": null, "least_direct_gap_slope_with_log_volume_eV": 1.08, "log_moment_slope_with_log_volume": 0.24, "hydrostatic_bulk_modulus_GPa": 30.6}, "ground_state": {"method": "r²SCAN+rVV10", "program": "dft", "energy_above_hull_meV_per_atom": 23, "band_gap_eV": 0.72, "band_gap_with_spin_orbit_eV": 0.7, "magnetic_order": "antiferromagnetic"}, "notes_on_the_results": {"notes": ["With 2% less and more volume (steps of 0.02 in ln V), and the shape and atoms relaxed, in the same magnetic order, the pressure changes by +0.69 and −0.53 GPa, which is a bulk modulus of 30.6 GPa. Each 1% of volume changes a by 0.11% and c by 0.77%.", "The r²SCAN+rVV10 gap changes by −89 meV when squeezed and by +50 meV when stretched. Those make no single slope, as the top of the valence bands moves to another k-point when stretched. The squeezed side alone gives a dE/d ln V of 4.44 eV and the stretched side 2.48, and neither counts as a result.", "The least direct gap changes by −21 meV when squeezed and by +22 meV when stretched, so its dE/d ln V is 1.08 eV and its dE/dP is −35.4 meV per GPa.", "The integral of the spin density's size, which is 0.91 μB per atom, changes by −0.50% when squeezed and by +0.46% when stretched, so d ln m/d ln V is 0.24.", "The remaining notes are on the crystal's structure and ground state.", "The crystal's relaxation began in space group C2/m with 12 atoms in the primitive cell, and ended within 0.03 Å of the higher symmetry of space group R-3m.", "In its magnetic order, a distortion strains the crystal by up to 0.2% and shifts atoms by up to 0.01 Å, which is averaged out in the structure that is given."]}, "run_times": {"this_property": ["r²SCAN+rVV10 relaxation in a fixed cell, 9 runs (24 atoms, 108 k-points, spin-polarised): from 63 s (1 step) to 3.0 min (4 steps) on 16 vCPUs (AMD EPYC), summing to 21 min.", "r²SCAN+rVV10 single point with band energies, 3 runs (24 atoms, 108 k-points, spin-polarised): from 61 s (bands at 57 k-points) to 97 s (bands at 56 k-points) on 16 vCPUs (AMD EPYC), summing to 3.9 min.", "Together these used 6.5 vCPU-hours."]}}